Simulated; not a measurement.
{"subject": "Diffusion of one Nb adatom at a B step (with a triangular microfacet) of Al(111)", "series": ["Adatoms at a B step (with a triangular microfacet) of Al(111), in which the adatom changes", "Nb adatoms at a B step (with a triangular microfacet) of metals' close-packed faces, in which the substrate's metal changes"], "substrate": "The cell has Al₉₆ and one adatom, in 11.28 × 13.23 Å at 90°, and is 25.3 Å high. It was cut from the fcc crystal (a = 3.990 Å in r²SCAN+rVV10), with close-packed rows along x, and its lowest 48 atoms are held. The slab is the vicinal (3 3 2) face, whose straight steps have no kinks and lie only five or six rows apart. The clean slab was relaxed in each semilocal method, also from one random shake, which found nothing lower by over 0.02 eV. No other reconstruction was tried, whatever the real face does.", "method": {"r²SCAN+rVV10": "Plane-wave PAW in the DFT code, with a cutoff of 450 eV (the middle of a smooth one), 3 × 3 k-points centred on Γ, Gaussian smearing of 0.15 eV extrapolated to zero, and a dipole correction. Spin is collinear, with a free moment. Each site and saddle is converged to 0.03 eV/Å on DFT's own forces, and each saddle's DFT curvature along its path is negative or nearly zero, unless a doubt says otherwise. Forces had an SCF tolerance of 1e-6 eV an atom, which is looser than the default. Each energy had the default, and the program's search for lower electronic states.", "PBEsol": "Converged in the same way at its own lattice constant (+0.6%), with a cutoff of 420 eV. r²SCAN+rVV10's points didn't give its barriers, so it had a search of its own, from those paths.", "RPBE": "Converged in the same way at its own lattice constant (+1.9%), with a cutoff of 420 eV. r²SCAN+rVV10's points didn't give its barriers, so it had a search of its own, from those paths.", "search": "The learned potential PET-MAD-S v1.6.0, corrected to this case's 60 r²SCAN+rVV10 points, proposed the structures. From 18 unlike places it found 7 sites and traced 11 paths between sites. Exchange with the surface's atoms isn't covered. Every energy here is DFT's, but which sites a saddle joins, and the stability of each point in other directions, rest on that corrected potential.", "left_out": "The energies have no zero-point or thermal part, and no spin–orbit coupling. The cell is neutral, and the surface has no defects but those named."}, "known_errors": ["Against 5 measured barriers along steps, r²SCAN+rVV10's median error is 35% (0.27 eV), and against 10 measured Ehrlich–Schwoebel barriers it is 0.15 eV (120% of their mean size), with 0.68 eV the worst. PBEsol's are 39% and 136%, and RPBE's 30% and 98%. Always guessing the median measured value would err by 18% and 0.05 eV (44%), so both miss our marks. It was noticed afterwards that one measured descent probably counts from a trap at the step's brink. Counted so, r²SCAN+rVV10's median error falls to 0.10 eV (85%), which still misses. Real steps have kinks, at which descent can be easier. On flat faces, mostly of metals, r²SCAN+rVV10's barriers have a median error of 26% against 87 measurements, which misses our mark of 20%.", "Against 26 measured adsorption energies of metal atoms, nearly all on metals, r²SCAN+rVV10's median error is 26% (0.53 eV; always guessing the measured median gives 15%), and it binds too strongly in 21. That misses our mark of 10%.", "A harder search from other starts, begun on another potential, was made for 7 random cases of this sort (1 slower one had not ended, and may do worse). It changed none of 27 barriers by over 0.03 eV, and 1 more had a value in only one of the searches. Rearranged structures are only met by chance, and it met one over 0.1 eV below the usual search's lowest in none of those cases.", "In 4 random cases at steps, one more layer with a finer k-mesh and more vacuum changed barriers by a mean of 0.02 eV (4% of their mean size) and at most 0.05 eV, and adsorption energies by a mean of 0.01 eV (1% or less of their mean size) and at most 0.01 eV. It changed one case's Ehrlich–Schwoebel barriers by more, from +0.09 to -0.06 eV by a hop, and from -0.07 to -0.16 by exchange. Wider terraces weren't tried. "], "meanings": "An adsorption energy is from the clean slab and the free atom, and is negative where the atom binds. The terrace's hop runs along the step, between the first and second rows behind the edge's own. A barrier for descending counts from the lowest site at the brink, or from the terrace's if the brink has none. An Ehrlich–Schwoebel barrier is the descent's saddle less that of the terrace's hop. In an exchange the adatom takes the place of an atom of the edge, and pushes it out to the step's foot. Exchange on the terrace and along the foot isn't covered, though on some (100) faces it is the terrace's easier move.", "doubts": ["Some of these results are doubtful; see the notes after them."], "energies_eV": {"barrier for hopping on the terrace": {"r²SCAN+rVV10": 0.125, "PBEsol": 0.153, "RPBE": 0.117}, "barrier for hopping along the step's foot": {"r²SCAN+rVV10": 0.202, "PBEsol": 0.246, "RPBE": 0.206}, "energy at the step's foot, from the terrace": {"r²SCAN+rVV10": -1.504, "PBEsol": -1.545, "RPBE": -1.421}, "adsorption energy at the step's foot": {"r²SCAN+rVV10": -5.098, "PBEsol": -6.065, "RPBE": -4.954}, "adsorption energy in the rearranged structure": {"r²SCAN+rVV10": -6.437}}, "not_found": ["r²SCAN+rVV10 has no barrier for descending by a hop, as the paths that were tried lead down into a rearranged structure.", "PBEsol has no barrier for descending by a hop, as the paths that were tried lead down into a rearranged structure.", "RPBE has no barrier for descending by a hop, as the paths that were tried lead down into a rearranged structure."], "agreement_between_methods": ["The barrier for hopping along the step's foot spans 0.044 eV among these 3 methods, or 20% of their mean size.", "The adsorption energy at the step's foot spans 1.111 eV among these 3 methods, or 21% of their mean size.", "They agree on the sign of each energy that more than one of them gives."], "sites_and_saddles_in_r²SCAN+rVV10": {"terrace site": {"nearest_neighbours_A": "2 Al at 2.57, 1 Al at 2.77, 1 Al at 2.88", "distance_beyond_the_edge's_row_A": -4.68, "height_over_the_edge's_row_A": 1.9, "most_displaced_atom_of_the_slab": "Al, by 0.31 Å", "adatom's_Hirshfeld_moment_muB": 2.36, "cell's_moment_muB": 2.41, "change_in_the_work_function_eV": -0.42, "atoms_around_the_adatom_A": "Nb 0.00 0.00 0.00; Al 1.60 0.24 -2.00; Al -1.60 0.24 -2.00; Al 0.00 2.45 -1.28; Al 0.00 -2.04 -2.03; Al 2.88 2.62 -1.45; Al -2.89 2.62 -1.45"}, "saddle on the terrace": {"energy_over_the_terrace_site_eV": 0.125, "nearest_neighbours_A": "1 Al at 2.42, 1 Al at 2.75, 1 Al at 2.78", "distance_beyond_the_edge's_row_A": -4.67, "height_over_the_edge's_row_A": 1.71, "most_displaced_atom_of_the_slab": "Al, by 0.66 Å", "adatom's_Hirshfeld_moment_muB": 1.89, "cell's_moment_muB": 1.98, "change_in_the_work_function_eV": -0.25, "adatom's_rough_share_of_the_motion_along_the_path": 0.53, "atoms_around_the_adatom_A": "Nb 0.00 0.00 0.00; Al -0.68 0.25 -2.31; Al 2.32 0.13 -1.46; Al 0.89 2.40 -1.09; Al 0.84 -2.11 -1.85; Al -1.85 2.36 -1.01; Al -1.92 -2.20 -1.96; Al -3.35 0.13 -1.55"}, "site at the step's foot": {"energy_over_the_terrace_site_eV": -1.504, "nearest_neighbours_A": "2 Al at 2.59, 1 Al at 2.61, 1 Al at 2.71, 2 Al at 2.86, 1 Al at 2.98", "distance_beyond_the_edge's_row_A": 1.48, "height_over_the_edge's_row_A": -0.42, "most_displaced_atom_of_the_slab": "Al, by 1.26 Å, with its neighbours 1 Nb at 2.61, 2 Al at 2.61 Å", "adatom's_Hirshfeld_moment_muB": 0.0, "change_in_the_work_function_eV": -0.04, "atoms_around_the_adatom_A": "Nb 0.00 0.00 0.00; Al 1.50 -0.12 -2.11; Al -1.51 -0.12 -2.11; Al 0.00 -2.36 1.10; Al 0.00 2.26 -1.49; Al -2.46 -1.44 0.08; Al 2.47 -1.44 0.08; Al 0.00 -2.38 -1.80; Al 2.83 2.19 -1.42; Al -2.83 2.19 -1.42"}, "saddle along the step's foot": {"energy_over_the_terrace_site_eV": -1.302, "nearest_neighbours_A": "1 Al at 2.56, 1 Al at 2.60, 1 Al at 2.61, 1 Al at 2.68, 1 Al at 2.80, 1 Al at 2.94", "distance_beyond_the_edge's_row_A": 1.89, "height_over_the_edge's_row_A": -0.44, "most_displaced_atom_of_the_slab": "Al, by 0.77 Å", "adatom's_Hirshfeld_moment_muB": 0.0, "change_in_the_work_function_eV": -0.05, "adatom's_rough_share_of_the_motion_along_the_path": 0.32, "atoms_around_the_adatom_A": "Nb 0.00 0.00 0.00; Al 1.08 -0.64 -2.23; Al -0.45 -2.48 0.63; Al -0.47 1.96 -1.66; Al -1.78 -0.55 -1.93; Al 2.23 -1.69 0.02; Al 2.25 1.56 -1.07; Al -3.12 -1.87 0.13; Al -0.38 -3.00 -2.25; Al -3.28 1.84 -1.52"}, "rearranged structure": {"energy_over_the_terrace_site_eV": -2.843, "nearest_neighbours_A": "1 Al at 2.68, 1 Al at 2.70, 1 Al at 2.73, 1 Al at 2.74, 1 Al at 2.77, 1 Al at 2.78, 1 Al at 2.82, 1 Al at 2.83", "distance_beyond_the_edge's_row_A": 0.03, "height_over_the_edge's_row_A": -0.08, "most_displaced_atom_of_the_slab": "Al, by 2.74 Å, with its neighbours 1 Al at 2.68, 1 Nb at 2.70, 1 Al at 2.71, 1 Al at 2.75 Å", "adatom's_Hirshfeld_moment_muB": 0.0, "change_in_the_work_function_eV": 0.04, "atoms_around_the_adatom_A": "Nb 0.00 0.00 0.00; Al 0.02 -1.11 -2.44; Al -1.31 2.33 0.38; Al 1.45 1.35 -1.88; Al -1.41 -2.34 -0.30; Al 1.42 -2.36 -0.29; Al -1.38 1.25 -2.06; Al 2.82 -0.01 0.14; Al -2.83 0.00 0.08; Al 2.84 -1.09 -2.44; Al -2.83 -1.11 -2.48; Al 0.05 3.76 -1.54"}}, "clean_surface": {"work_function_eV": {"r²SCAN+rVV10": 4.13, "PBEsol": 4.11, "RPBE": 3.99}}, "free_atom": {"moment_muB": {"r²SCAN+rVV10": 5.0, "PBEsol": 5.0, "RPBE": 5.0}, "has_fractional_occupations_in": ["PBEsol"]}, "notes_on_the_results": {"doubts": ["RPBE converged on a lower minimum than the one given, which the search's last paths don't include, so it may have missed a lower site.", "The search met a structure in which the atom has gone beneath the surface, or displaced or reacted with its atoms, and which is 1.34 eV lower in r²SCAN+rVV10, 1.58 eV lower in PBEsol and 1.49 eV lower in RPBE. So any barriers are those of a metastable adatom, and the barrier to that structure, which wasn't calculated, may be lower.", "In r²SCAN+rVV10, PBEsol and RPBE a path between sites leads down into a rearranged structure, on the corrected potential. It wasn't counted as a hop, so the atom may well sink or react before it hops, and no rates are given.", "At the site at the step's foot one of the slab's atoms has moved by 1.3 Å, so the adatom is partly embedded or the surface has buckled under it."]}, "run_times": ["r²SCAN+rVV10 relaxation of a bulk metal in the DFT code (1 atoms): 7 s on 8 vCPUs (AMD EPYC).", "r²SCAN+rVV10 relaxation of a clean slab (96 atoms): 130 s on 16 vCPUs (AMD EPYC).", "search for sites and paths on the learned potential PET-MAD-S v1.6.0 (97 atoms): 1,256 s on 8 vCPUs (AMD EPYC).", "r²SCAN+rVV10 single points that steer the search in the DFT code, 13 runs (97 atoms): 14 to 27 s each on one H100.", "search for sites and paths on the learned potential PET-MAD-S v1.6.0, corrected to the DFT points so far, 13 runs (97 atoms): 303 to 2,960 s each on 8 vCPUs (AMD EPYC, Intel Xeon).", "r²SCAN+rVV10 points that settle a minimum, and its search for lower states, in the DFT code, 6 runs (97 atoms): 35 to 50 s each on one H100.", "r²SCAN+rVV10 points that settle a saddle, and its search for lower states, in the DFT code, 5 runs (97 atoms): 35 to 83 s each on one H100.", "r²SCAN+rVV10 single point of a clean slab, with the search for lower states, in the DFT code (96 atoms): 420 s on 16 vCPUs (Intel Xeon Platinum 8488C).", "r²SCAN+rVV10 states of a free atom in the DFT code (1 atoms): 89 s on 8 vCPUs (AMD EPYC).", "r²SCAN+rVV10 single points for the adatom's vibrations in the DFT code, 2 runs (97 atoms): 26 to 29 s each on one H100.", "PBEsol relaxation of a bulk metal in the DFT code (1 atoms): 5 s on 8 vCPUs (AMD EPYC).", "PBEsol relaxation of a clean slab, 2 runs (96 atoms): 25 to 84 s each on 16 vCPUs (AMD EPYC).", "PBEsol single point of a clean slab, with the search for lower states, in the DFT code (96 atoms): 185 s on 16 vCPUs (Intel Xeon 6975P-C).", "PBEsol states of a free atom in the DFT code (1 atoms): 28 s on 8 vCPUs (AMD EPYC).", "PBEsol points that settle a minimum, and its search for lower states, in the DFT code, 5 runs (97 atoms): 29 to 58 s each on one H100.", "PBEsol points that settle a saddle, and its search for lower states, in the DFT code, 4 runs (97 atoms): 37 to 57 s each on one H100.", "PBEsol single points that steer the search in the DFT code, 7 runs (97 atoms): 10 to 16 s each on one H100.", "search for sites and paths on the learned potential PET-MAD-S v1.6.0, corrected to the DFT points so far (97 atoms): 615 s on 16 vCPUs (Intel Xeon).", "RPBE relaxation of a bulk metal in the DFT code (1 atoms): 6 s on 8 vCPUs (AMD EPYC).", "RPBE relaxation of a clean slab, 2 runs (96 atoms): 47 to 169 s each on 16 vCPUs (Intel Xeon, Intel Xeon 6975P-C).", "RPBE single point of a clean slab, with the search for lower states, in the DFT code (96 atoms): 133 s on 16 vCPUs (AMD EPYC).", "RPBE states of a free atom in the DFT code (1 atoms): 17 s on 8 vCPUs (AMD EPYC).", "RPBE points that settle a minimum, and its search for lower states, in the DFT code, 7 runs (97 atoms): 27 to 105 s each on one H100.", "RPBE points that settle a saddle, and its search for lower states, in the DFT code, 4 runs (97 atoms): 35 to 64 s each on one H100.", "RPBE single points that steer the search in the DFT code, 5 runs (97 atoms): 9 to 14 s each on one H100."]}